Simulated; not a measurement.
{"defect": "a vacancy of O", "passivant": "F", "place": "4.8 Å into the amorphous Al₂O₃ from interface 1, the Ga face, (0001), of GaN under Al₂O₃", "stack": "Al₂O₃ on GaN(0001)", "series": ["the passivants of one O vacancy (at O207, a vacancy of O) in a stack of Al₂O₃ on GaN(0001), by the passivant", "F at the O vacancy of amorphous Al₂O₃ in a stack of Al₂O₃ on GaN(0001), by its depth at interface 1, the Ga face, (0001), of GaN under Al₂O₃", "F, at the vacancy that O207 leaves in a stack of Al₂O₃ on Al₀.₂₅Ga₀.₇₅N(0001), and in stacks of the same bonding, by the channel's share of Al"], "model": "The clean cell has 285 atoms and is 11.5 × 11.5 Å in the plane. It repeats 13 Å of GaN and 11 Å of amorphous Al₂O₃, with no vacuum. The cell is a periodic stack of 13 Å of GaN(0001), at its own r²SCAN lattice in the plane, and 11 Å of amorphous Al₂O₃, of about 3.2 g/cm³. The channel's two faces have 14 Ga–O, 12 N–Al, 3 N–H and 1 Ga–H bonds. The film has just enough oxygen to close every shell. The learned potentials NEP89 and PET-MAD melted the film and cooled it over about 110 ps, with restraints that kept the faces' chosen bonds, the layers and a small dipole, and hindered its crystallising. It was chosen from several such quenches for a clean gap and a weak field in the channel, in r²SCAN. r²SCAN made and undid 24 defects in it, to let it settle, and relaxed its atoms and its period. A real interface has many local structures, and this is only one model. The disorder of so small a cell leaves a built-in field of about 0.9 V/nm in the film, in HSE06, which shifts its levels with depth. The Al₂O₃ has partly ordered, following the crystal, with its O in five planes, so it is no true glass, though its band edges are taken as the glass's.", "method": "Plane-wave PAW DFT in our DFT code, with waves that fade out about a cutoff of 510 eV and end at 561, the one k-point (¼, ¼, ¼) and 0.01 eV of Gaussian smearing. The meta-GGA r²SCAN and the screened hybrid HSE06 each relaxed all the atoms, at a fixed lattice. The learned potential PET-MAD, which knows no charge, relaxed 58 starts of the bare defect and 96 with the passivant, and proposed their forms. Rough neutral single points, and then the relaxed states' orbitals, suggested which charges could be stable with the Fermi level between about -0.9 and 4.5 eV on HSE06's scale below. No charge past ±4 was tried, nor past ±2 in a cell that differs from the clean one only by an O atom or an added H. r²SCAN relaxed the likeliest forms, and any that were built by rule, with the charge +2, +1 or 0 when bare and +1 or 0 with the passivant. In each charge that the bare defect or the passivated one held, it also relaxed any new form among the lowest two that another learned potential found from those forms and 32 or more distortions. For the bare and the passivated defect that search had two rounds, whose starts and forms are counted together, repeats included. The second had more and other distortions, and handed up to twice as many forms to r²SCAN. HSE06 relaxed the lowest of them, and further starts. Each charge's lowest state was then solved again with a free spin and a search for lower electronic states. A charge counts only if it stays at the defect, and its periodic images are removed by this study's own solution of Komsa and Pasquarello's model for layered dielectrics. The single points are only of the charges that HSE06 holds. So small a cell can't show a shallow level. A layer's band edges are calculated apart, in the same functional on a k-mesh, and lined up by the potential at its inner atoms. They are the bulk material's, and lack a thin layer's confinement, though a monolayer's are those of the lone sheet. A crystal's have r²SCAN's shift from spin–orbit coupling, which nothing else has, and a glass's lie in the tails of its bands. No energy has vibrations or temperature.", "known_errors": "Against 10 measured activation energies of H₂'s reaction with dangling bonds and of the H's loss, with zero-point terms, HSE06 was 0.35 eV off on average (16% of their size). That missed our marks, but beat predicting no change between like cases. The others' mean misses were: HISS 0.36 eV (17%), r²SCAN 0.39 eV (18%). At the Si and Ge of a channel, its barriers counted from H₂ in the gas were on average 0.33 eV too low (21%), and its energies to free an H atom 0.48 eV too high (18%). Some of the measured barriers count from H₂ dissolved in the oxide, which could move that first error by 0.1 eV (6%) either way. Those are all in Si, SiGe, SiC or SiO₂, and no other material's, passivant's or step's energy was checked. r²SCAN's anharmonic X–H stretches were on average 2.6% from 12 measured ones, some of them on free surfaces. That failed our check, as it did no better between like cases than predicting no change. Against 10 measured levels of dangling bonds at Si and SiC under SiO₂, HSE06 was 0.58 eV off on average (28% of the gap). That failed our check, as it did no better between like cases than predicting no change. On Si its +1/0 levels were on average 0.31 eV too low (28%), and its 0/−1 levels 0.13 eV too high (12%). On SiC those of a C adatom over a second-layer C, which may not be the measured centre, were 2.01 eV too high (62%). On the hollow site, which was tried afterwards, its +1/0 level was 0.43 eV too low (13%), and its 0/−1 level 0.92 eV too high (28%). Against 46 measured levels of main-group defects in bulk crystals, placed in the middle of such stacks' channels, HSE06 gave a value for 43, and was 0.13 eV off on average (7% of the gap). That missed our marks, but beat predicting no change between like cases. Against 24 measured levels of transition metals placed likewise, HSE06 was 0.18 eV off on average (13% of the gap). That passed our check. Against 9 measured levels in insulators, which are less surely assigned, HSE06 gave a value for 7, and was 0.54 eV off on average (8% of the insulator's calculated gap), mostly too low. That missed our marks, but beat predicting no change between like cases. Against 36 measured valence offsets at insulators, HSE06 was 0.73 eV off on average (36% of their size), mostly too low. That missed our marks, but beat predicting no change between like cases. HSE06's isotropic hyperfine couplings were a median of 22% from 9 measured ones. That missed our marks, but beat predicting no change between like cases. This stack's HSE06 barrier for holes from GaN into amorphous Al₂O₃, at its (0001) face, is 0.65 eV (60%) under the median of 5 laboratories' measurements, which span 1.4 eV. This stack's HSE06 barrier for holes from GaN into amorphous Al₂O₃, at its (000-1) face, is 0.56 eV (28%) under one laboratory's measurement. This stack's HSE06 barrier for electrons from GaN into amorphous Al₂O₃, at its (0001) face, is 0.40 eV (18%) under one laboratory's measurement. A 4×4 k-mesh moved r²SCAN's formation energies of seven defects by up to 0.03 eV (about 1%) in a stack on Si that is 12 Å wide, and a Si vacancy's by 0.18 eV (about 5%) in one of 11 Å. The search for forms had one round unless the method says two, and it can miss a lower one, above all in a glass. After one round, a harder search put some charge over 0.1 eV lower in r²SCAN in 18 of 70 random defects, by 0.55 eV on average (19% of those formation energies) and up to 1.3. After two, a third round did so in 8 of 50 others, by 0.47 eV on average (23% of those formation energies) and up to 1.0. A state with fewer than two unpaired electrons had our DFT code's light search for lower electronic states, and its standard one lowered none of 180 such states. In 139 defects, VASP's r²SCAN levels on the same structures differed by 0.02 eV on average (0.8% of the first layer's HSE06 gap). In 73 cases drawn at random, a wider search from another seed found a passivated form over 0.1 eV lower in r²SCAN for 21, by up to 3.44 eV (74% of its binding energy). In 69 cases, VASP's r²SCAN binding energy on the same structures differed by 0.03 eV on average (0.5%).", "notes": ["The lone interstitial: In HSE06's charge −1 it brings the new bonds Al173–O243, Al192–O263, Al248–F286 and Al252–F286.", "Bare: In charge +2 the atoms ended in different forms in HSE06 and r²SCAN, so part of their difference is one of structure.", "Bare: No vacancy was annealed. An ionic glass can close up around an ionised one, so charge +2 may reach lower forms, which would raise its levels. In two bulk cells of amorphous IGZO, anneals gained 0.5 to 0.9 eV, though much of that may have been the glass's own ageing.", "Bare: The defect may have further levels in its own layer's wider gap, since a charge whose orbital lies in the bands of GaN can't be kept on it here.", "With the passivant: Other charges were tried only in r²SCAN, which gave none that HSE06 took up. This cell can't show a shallow level.", "With the passivant: The defect may have further levels in its own layer's wider gap, since a charge whose orbital lies in the bands of GaN can't be kept on it here."], "conventions": "Edges, levels and orbitals count from each functional's own valence edge of GaN, where that layer comes nearest to the bare defect, though a lone interstitial inside that layer counts from the edge at its own place. A built-in field makes that edge vary with depth, which moves any energy that changes the charge. A binding energy is what it takes to remove the passivant, and a reaction energy is negative where passivation gives energy off. An energy at an edge or at mid-gap has the Fermi level there in GaN, and each defect in its lowest held charge. Atoms keep their numbers in the clean stack, added ones follow those, and z runs across the layers. Each near atom is at its periodic image nearest the defect, so a bond may cross the cell's edge. An IAO charge is an atom's charge in our DFT code's intrinsic atomic orbitals.", "band_edges_eV": {"HSE06": {"GaN": {"valence": 0.0, "conduction": 3.21}, "amorphous Al₂O₃": {"valence": -0.93, "conduction": 4.51}}, "HISS": {"GaN": {"valence": 0.0, "conduction": 4.06}, "amorphous Al₂O₃": {"valence": -1.16, "conduction": 5.35}}, "TASK": {"GaN": {"valence": 0.0, "conduction": 3.11}, "amorphous Al₂O₃": {"valence": -0.77, "conduction": 5.34}}, "r²SCAN": {"GaN": {"valence": 0.0, "conduction": 2.36}, "amorphous Al₂O₃": {"valence": -0.64, "conduction": 3.73}}, "G₀W₀ from HSE06, in the bulk crystal, on HSE06's scale, with no like correction to the defect's levels": {"known_error": "G₀W₀'s edges aren't shown to be better than the hybrids'. It has no vertex terms or vibrations, its gap of Si is 1.41 eV, or 26% over the 1.12 measured at room temperature, and a start from r²SCAN made seven crystals' gaps 6 to 15% narrower.", "GaN": {"valence": -0.8, "conduction": 3.11}}}, "binding_energy_eV": {"against a free F atom": {"with both in charge +1": {"HSE06": 7.29, "HISS": 7.7, "r²SCAN": 7.46}, "at the valence edge": {"HSE06": 4.77, "HISS": 4.55, "r²SCAN": 5.63}, "at mid-gap": {"HSE06": 6.37, "HISS": 6.58, "r²SCAN": 6.82}, "at the conduction edge": {"HSE06": 5.66, "HISS": 5.68, "r²SCAN": 6.22}}, "against interstitial F, as found at one place 5.2 Å into the amorphous Al₂O₃": {"at the valence edge, where HSE06 gives that the charge −1": {"HSE06": 2.66, "r²SCAN": 2.68}, "at mid-gap, where HSE06 gives that the charge −1": {"HSE06": 2.66, "r²SCAN": 2.68}, "at the conduction edge, where HSE06 gives that the charge −1": {"HSE06": 0.34, "r²SCAN": 0.9}}}, "reaction_energy_at_mid-gap_eV": {"exchanging atoms with F₂ molecules": {"HSE06": -5.6, "HISS": -5.93, "r²SCAN": -5.96}, "from HF, giving off 1/2 H₂": {"HSE06": -2.69, "HISS": -2.89, "r²SCAN": -3.14}}, "effect on the gap of GaN": {"bare, it has a deep level in the gap; with the passivant, it has the charge +1 across the gap, as a fixed charge or an ionised donor": ["HSE06", "HISS", "r²SCAN"]}, "lowest_held_charges_as_the_Fermi_level_rises_through_that_gap": {"bare": {"HSE06": ["+2", "0"], "HISS": ["+2", "0"], "TASK": ["+2", "0"], "r²SCAN": ["+2", "0"]}, "passivated": {"HSE06": ["+1"], "HISS": ["+1"], "r²SCAN": ["+1"]}}, "charge_transition_levels_eV": {"bare": {"+2/+1, which are never the lowest together in HSE06": {"HSE06": 2.52, "HISS": 3.15, "TASK": 1.52, "r²SCAN": 1.82}, "+2/0": {"HSE06": 2.05, "HISS": 2.59, "TASK": 1.43, "r²SCAN": 1.48}, "+1/0, which are never the lowest together in HSE06": {"HSE06": 1.58, "HISS": 2.04, "TASK": 1.34, "r²SCAN": 1.13}}, "passivated": "No deep level was found."}, "agreement_of_the_functionals": {"spread_of_the_binding_energy_at_mid-gap": "0.45 eV, or 7% of HSE06's binding energy", "all_give_the_reaction_with_the_elements_one_sign": true, "all_give_one_effect_on_the_gap": true}, "bare_at_mid-gap_in_HSE06": [{"charge": "+2", "net_spin_moment_mu_B": 0, "atoms": [{"atom": "Al174", "bonds_angstrom": {"O217": 1.711, "O169": 1.749, "O206": 1.783, "O181": 1.89}, "bond_angles_degrees": [95.0, 103.9, 105.4, 105.6, 121.3, 122.6], "iao_charge": 1.33, "iao_charge_in_the_clean_stack": 1.34}, {"atom": "Al218", "bonds_angstrom": {"O278": 1.684, "O274": 1.717, "O175": 1.728}, "bond_angles_degrees": [112.7, 117.6, 125.8], "iao_charge": 1.46, "iao_charge_in_the_clean_stack": 1.36}, {"atom": "Al178", "bonds_angstrom": {"O197": 1.752, "O170": 1.782, "O281": 1.834, "O263": 1.867}, "bond_angles_degrees": [86.4, 96.4, 104.4, 111.6, 127.9, 132.2], "iao_charge": 1.37, "iao_charge_in_the_clean_stack": 1.37}, {"atom": "Al173", "bonds_angstrom": {"O265": 1.776, "O201": 1.801, "O221": 1.818, "O172": 1.83, "O243": 2.175}, "iao_charge": 1.32, "iao_charge_in_the_clean_stack": 1.32}, {"atom": "O263", "bonds_angstrom": {"Al252": 1.843, "Al178": 1.867, "Al248": 1.902}, "bond_angles_degrees": [86.7, 122.6, 144.6], "iao_charge": -0.87, "iao_charge_in_the_clean_stack": -0.89}, {"atom": "O181", "bonds_angstrom": {"Al196": 1.841, "Al174": 1.89, "Al252": 2.003}, "bond_angles_degrees": [108.4, 122.7, 127.5], "iao_charge": -0.86, "iao_charge_in_the_clean_stack": -0.89}, {"atom": "Al213", "bonds_angstrom": {"O152": 1.778, "O212": 1.792, "O238": 1.803, "O155": 1.817}, "bond_angles_degrees": [91.8, 105.0, 106.0, 107.7, 120.8, 126.5], "iao_charge": 1.32, "iao_charge_in_the_clean_stack": 1.32}, {"atom": "Al196", "bonds_angstrom": {"O152": 1.824, "O153": 1.832, "O181": 1.841, "O163": 1.847}, "bond_angles_degrees": [96.4, 97.1, 100.9, 110.5, 114.6, 132.5], "iao_charge": 1.34, "iao_charge_in_the_clean_stack": 1.33}], "distances_across_the_defect_angstrom": {"Al218–Al178": 3.98, "Al174–Al218": 4.83, "Al174–Al178": 5.6}, "new_bonds_angstrom": {"O155–Al213": 1.82, "Al173–O243": 2.18, "Al174–O181": 1.89, "Al178–O263": 1.87}, "broken_bonds_angstrom": {"Al173–O263": 3.46, "O181–Al213": 2.82, "Al196–O234": 2.65}, "largest_move_of_a_host_atom_angstrom": {"within 5 Å": 1.61, "beyond": 0.75}, "included_correction_for_periodic_images_eV": 0.35}], "passivated_in_HSE06": [{"charge": "+1", "net_spin_moment_mu_B": 0, "atoms": [{"atom": "F286", "bonds_angstrom": {"Al174": 1.766, "Al218": 1.778}, "bond_angles_degrees": [140.2], "iao_charge": -0.48}, {"atom": "Al173", "bonds_angstrom": {"O265": 1.774, "O201": 1.796, "O221": 1.805, "O172": 1.831, "O243": 2.218}, "iao_charge": 1.32, "iao_charge_in_the_clean_stack": 1.32}, {"atom": "O263", "bonds_angstrom": {"Al252": 1.851, "Al178": 1.87, "Al248": 1.883}, "bond_angles_degrees": [88.0, 121.4, 146.5], "iao_charge": -0.87, "iao_charge_in_the_clean_stack": -0.89}], "new_bonds_angstrom": {"Al173–O243": 2.22, "Al174–F286": 1.77, "Al178–O263": 1.87, "Al218–F286": 1.78}, "broken_bonds_angstrom": {"Al173–O263": 3.5}, "largest_move_of_a_host_atom_angstrom": {"within 5 Å": 1.16, "beyond": 0.35}, "included_correction_for_periodic_images_eV": 0.1, "near_atoms_angstrom": {"F286": [0.0, 0.0, 0.0], "Al174": [-0.42, -1.68, -0.36], "Al218": [1.33, 1.16, -0.23], "O175": [2.56, 0.07, 0.48], "O217": [-2.02, -1.67, 0.15], "O281": [-1.26, 1.78, 1.62], "O278": [1.39, 1.39, -1.92], "O215": [0.91, 0.79, 2.5], "O206": [-0.4, -1.8, -2.1], "Al273": [-0.9, 0.4, 2.76], "O169": [0.45, -2.87, 0.58], "O274": [1.09, 2.72, 0.55], "O177": [2.27, -1.13, -1.82], "Al178": [-2.31, 2.15, 0.13], "Al241": [2.27, -0.32, 2.19], "O205": [-1.11, -1.4, 2.62], "O197": [-2.15, 1.82, -1.58], "Al248": [-1.76, 3.36, 2.38], "O263": [-2.1, 3.94, 0.62], "O221": [-0.02, 4.08, 2.61], "O172": [-0.66, -4.43, 2.49], "O201": [0.91, -5.69, 0.56], "O265": [2.14, -4.71, 2.86], "Al252": [-2.73, 5.31, -0.46], "Al173": [0.72, -5.63, 2.35], "O243": [0.61, -5.74, 4.56]}}], "higher_forms_with_the_passivant": {"charge +1": {"r²SCAN": [{"eV_higher": 0.09, "net_spin_moment_mu_B": 0, "new_bonds_angstrom": {"O155–Al213": 1.81, "Al174–O181": 1.85, "Al174–O238": 2.01, "Al178–O263": 1.9, "O180–Al283": 2.05, "O217–Al224": 1.85, "Al218–F286": 1.69, "Al283–O284": 2.05}, "broken_bonds_angstrom": {"Al173–O263": 3.48, "O181–Al213": 2.8, "Al196–O234": 2.81, "Al224–O245": 3.0, "Al231–O284": 2.61}}, {"eV_higher": 0.4, "net_spin_moment_mu_B": 0, "new_bonds_angstrom": {"O155–Al228": 2.17, "Al174–O177": 2.07, "Al174–F286": 1.83, "Al178–O217": 1.95, "Al178–F286": 2.12, "Al218–F286": 1.79}, "broken_bonds_angstrom": {"O177–Al200": 2.77, "Al182–O239": 2.61}}, {"eV_higher": 0.48, "net_spin_moment_mu_B": 0, "new_bonds_angstrom": {"O155–Al213": 2.17, "Al174–F286": 1.78, "Al178–O217": 2.0, "Al218–F286": 1.79}, "broken_bonds_angstrom": {"Al182–O239": 2.61, "Al196–O234": 2.41}}, {"eV_higher": 0.59, "net_spin_moment_mu_B": 0, "new_bonds_angstrom": {"O155–Al213": 1.82, "Al174–O181": 1.91, "Al178–F286": 1.83, "Al218–F286": 1.79}, "broken_bonds_angstrom": {"O181–Al213": 2.96, "Al196–O234": 2.55}}, {"eV_higher": 0.71, "net_spin_moment_mu_B": 0, "new_bonds_angstrom": {"Al174–O177": 2.09, "Al174–F286": 1.77, "Al178–O217": 1.95, "Al178–F286": 1.95, "Al218–O256": 1.9}, "broken_bonds_angstrom": {"O177–Al200": 2.76, "Al182–O239": 2.69, "O256–Al271": 2.69}}]}}, "charges_tried_and_not_held_with_the_passivant": {"r²SCAN": {"0": "an electron lay in the stack's own empty states, wholly or in part"}}, "run_times": ["r²SCAN relaxation in our DFT code, 32 runs (284 to 286 atoms): 85 to 524 s each on 16 vCPUs (AMD EPYC, Intel Xeon).", "search of the defect's forms with the learned potential PET-MAD, 6 runs (284 to 286 atoms): 402 to 635 s each on 16 vCPUs (AMD EPYC, Intel Xeon).", "r²SCAN single point with a search for lower states in our DFT code, 5 runs (284 to 286 atoms): 129 to 596 s each on 16 vCPUs (AMD EPYC, Intel Xeon, Intel Xeon 6975P-C).", "r²SCAN rough single points on the proposed forms in our DFT code, 18 runs (284 to 286 atoms): 106 to 543 s each on 16 vCPUs (AMD EPYC, AMD EPYC 9755, Intel Xeon, Intel Xeon Platinum 8259CL).", "relaxations with a learned potential, and not DFT, 10 runs (284 to 286 atoms): 8 to 20 s each on one shared H100.", "HSE06 relaxation in our DFT code, 5 runs (284 to 286 atoms): 316 to 681 s each on 16 vCPUs (AMD EPYC, Intel Xeon).", "HSE06 single point with a search for lower states in our DFT code (285 atoms): 611 s on 32 vCPUs (AMD EPYC).", "HSE06 relaxation in our DFT code (284 atoms): 646 s on 32 vCPUs (Intel Xeon).", "HSE06 single point with a search for lower states in our DFT code, 3 runs (284 atoms): 36 to 64 s each on one H200.", "HISS single point with a search for lower states in our DFT code, 3 runs (284 atoms): 51 to 63 s each on one H200.", "HISS single point with a search for lower states in our DFT code (285 atoms): 607 s on 32 vCPUs (AMD EPYC).", "TASK single point with a search for lower states in our DFT code, 4 runs (284 to 285 atoms): 132 to 360 s each on 16 vCPUs (AMD EPYC, Intel Xeon).", "r²SCAN relaxation in our DFT code, 10 runs (285 atoms): 11 to 32 s each on one H100.", "r²SCAN single point with a search for lower states in our DFT code (285 atoms): 13 s on one H100.", "HSE06 relaxation in our DFT code, 2 runs (285 atoms): 17 to 18 s each on one H100.", "HSE06 single point with a search for lower states in our DFT code, 2 runs (285 to 286 atoms): 40 to 46 s each on one H100.", "HISS single point with a search for lower states in our DFT code (285 atoms): 57 s on one H100."]}